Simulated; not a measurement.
{"formula": "GeI2", "space_group": "P-3m1", "property": "relaxed structure and ground state", "method": {"name": "r²SCANh", "program": "dft", "in_general": "The crystal is relaxed with density functional theory in a plane-wave PAW code, using r²SCANh, a hybrid of r²SCAN with a tenth of exact exchange, with spin. DFT starts from a learned potential's guess (PET-MAD or PET-OMat) where that lies near the starting structure, and from the starting structure too where the guess goes far. A few collinear magnetic orders are tried wherever a moment survives, and the relaxation keeps the starting symmetry unless such an order lowers it. All this is at 0 K, for perfectly ordered crystals, without zero-point energy, spin–orbit coupling, a Hubbard U or long-range dispersion forces. Here r²SCAN relaxes each crystal first and searches its magnetic orders. r²SCANh then relaxes it again on a coarser k-mesh, and its energy is corrected to the usual mesh by the change that r²SCAN shows between the two. That leaves an error of about 2 meV per atom in an insulator, and up to 20 in a metal. Where both functionals give a crystal no moments and a gap of over 0.15 eV, and r²SCAN shows that the coarser mesh displaces its structure, that is corrected in the same way.", "caveats": ["Spin–orbit coupling, which is left out, may narrow this gap. In our tests on 207 iodides, pooled over methods from PBE and r²SCAN to hybrids and G₀W₀, it took 0.2 eV off the gap in the median, and up to 0.5."]}, "values": {"volume_Å3_per_atom": 37.59, "density_g_per_cm3": 4.81, "formation_energy_eV_per_atom": -0.31, "band_gap_eV": 2.73, "least_direct_gap_eV": 2.87, "magnetic_order": "none"}, "structure": {"cell": {"a": 4.264, "c": 7.16}, "sites": [["Ge", "1a", 0, 0, 0], ["I", "2d", "1/3", "2/3", 0.2424]], "relaxed_in": "r²SCANh", "starting_structure": "a calculated one from the Materials Cloud three-dimensional crystals database, as copied in the data set Massive Atomic Diversity", "before_relaxation": {"space_group": "P-3m1", "cell": {"a": 4.191, "c": 6.873}, "sites": [["Ge", "1a", 0, 0, 0], ["I", "2d", "1/3", "2/3", 0.252]]}}, "notes_on_the_results": {"notes": ["Relaxed GeI₂: space group P-3m1, 3 atoms in the primitive cell, 37.59 Å³ per atom, 4.81 g/cm³", "Neighbours: Ge has 6 I at 3.01 Å [GeI₆ octahedron]. I has 3 Ge at 3.01 Å.", "The strongest bonds, judged by their lengths, form layers, and the shortest contact between those is I–I at 4.43 Å.", "Formation energy: −0.310 eV per atom, from Ge (space group Fd-3m) and solid I₂ (space group Cmce).", "Magnetism: no moments.", "r²SCAN had relaxed the crystal to 37.69 Å³ per atom.", "Band gap (r²SCANh): 2.73 eV, indirect, from a point near k = (0.1, 0.05, 0.43) to A. At their nearest, the two edges' k-points lie 0.23 Å⁻¹ apart. The least direct gap is 2.87 eV, at A. Spin–orbit coupling, which is left out, may narrow this gap. In our tests on 207 iodides, pooled over methods from PBE and r²SCAN to hybrids and G₀W₀, it took 0.2 eV off the gap in the median, and up to 0.5. On this structure r²SCAN's gap is 2.26 eV, and its least direct gap is 2.39 eV. Here k is in the reciprocal axes of the conventional cell."]}, "run_times": {"this_calculation": ["r²SCAN single point, 3 runs (3 atoms): from 4 s (75 k-points) to 5 s (450 k-points) on 4 vCPUs (AMD EPYC), summing to 14 s.", "r²SCAN relaxation, 2 runs (3 atoms): 5 s (108 k-points, 6 steps) and 7 s (450 k-points, 3 steps) on 4 vCPUs (AMD EPYC).", "r²SCANh relaxation (3 atoms, 75 k-points, 3 steps): 16 s on 16 vCPUs (AMD EPYC).", "r²SCAN single point with band energies, 3 runs (3 atoms, 108 k-points): from 3 s (bands at 11 k-points) to 5 s (bands at 8 k-points) on 4 vCPUs (AMD EPYC), summing to 12 s.", "r²SCANh single point with band energies (3 atoms, 108 k-points, bands at 2 k-points): 12 s on 16 vCPUs (AMD EPYC).", "Together these used 10 vCPU-minutes."]}}